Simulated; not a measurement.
{"material": "amorphous Hf₅₁Ba₂₈Ti₂₁ oxide", "nominal_atomic_percent": {"Ba": 10.29, "Hf": 18.75, "O": 63.24, "Ti": 7.72}, "how_its_cells_were_made": "The learned potential PET-MAD-S 1.6 cooled 6 melts of about 101 atoms (starting temperature 4300 to 4500 K) at 95 to 99 K/ps, with its pressure corrected to DFT's, to 45% of their starting temperature, and then to 300 K in a few ps. VASP, in r²SCAN+rVV10 without spin, then relaxed each glass's atoms and volume at 0 K. Springs kept the hot anions from pairing. So fast a quench leaves more disorder than a real glass has, and the composition may really crystallise or unmix.", "cell": "Number 4 of 6. One cell's values scatter about the glass's.", "atoms_in_the_cell": {"Ba": 11, "Hf": 19, "O": 63, "Ti": 7}, "structure": {"method": "A learned potential's quench, last relaxed in r²SCAN+rVV10 by our DFT code.", "cubic_cell_side_angstrom": 11.41, "positions_angstrom": {"Ba": [[11.17, 1.19, 7.56], [0.81, 4.52, 3.8], [8.93, 4.23, 9.9], [3.72, 3.27, 1.73], [0.08, 9.23, 5.01], [4.54, 9.29, 10.48], [3.0, 2.84, 8.54], [11.1, 8.76, 9.33], [5.02, 6.62, 2.49], [9.01, 1.43, 4.31], [5.14, 10.61, 2.97]], "Hf": [[9.86, 9.95, 1.95], [2.13, 6.05, 10.85], [6.32, 3.72, 7.33], [10.2, 0.98, 11.09], [1.71, 9.1, 1.15], [1.31, 0.45, 2.49], [2.17, 0.29, 10.74], [8.61, 4.87, 2.54], [5.94, 1.71, 10.22], [9.44, 5.05, 6.08], [3.81, 4.93, 5.72], [2.99, 10.45, 7.04], [8.05, 10.74, 9.98], [7.47, 7.39, 11.36], [2.98, 7.32, 7.82], [5.27, 5.38, 9.96], [2.67, 1.45, 5.04], [0.35, 5.43, 7.89], [8.14, 7.32, 7.9]], "O": [[11.22, 5.91, 5.95], [4.26, 0.68, 6.26], [9.97, 6.38, 8.36], [6.23, 8.57, 0.84], [3.83, 6.9, 9.64], [2.98, 10.78, 1.0], [2.47, 0.01, 8.68], [6.83, 10.86, 5.56], [5.87, 2.5, 0.61], [7.83, 5.04, 7.39], [7.43, 11.19, 8.02], [1.76, 9.62, 10.6], [8.73, 2.93, 1.92], [0.94, 4.35, 9.68], [0.15, 11.09, 0.74], [8.86, 5.81, 0.59], [1.47, 4.63, 0.92], [6.22, 11.17, 10.52], [10.52, 3.8, 7.4], [10.52, 2.98, 0.16], [6.74, 1.18, 3.1], [5.57, 4.14, 5.56], [6.05, 5.89, 0.3], [9.38, 8.88, 7.35], [9.3, 4.14, 4.37], [1.75, 8.81, 7.16], [8.87, 9.23, 3.63], [11.31, 8.51, 2.04], [5.53, 1.87, 8.19], [9.66, 11.15, 6.1], [10.77, 11.25, 3.17], [10.45, 5.88, 2.63], [0.64, 1.57, 10.06], [2.23, 5.57, 7.03], [0.26, 6.92, 11.33], [9.17, 8.33, 0.77], [8.14, 8.73, 9.74], [6.44, 3.74, 9.58], [3.32, 5.12, 3.84], [3.99, 9.68, 5.29], [3.9, 1.37, 10.51], [3.32, 1.07, 3.24], [1.58, 0.03, 5.95], [6.91, 8.54, 6.83], [7.71, 6.69, 2.93], [4.68, 4.77, 7.93], [6.63, 4.21, 2.73], [1.37, 6.84, 9.04], [7.22, 2.12, 6.28], [0.98, 1.9, 3.94], [8.88, 11.04, 0.56], [1.7, 1.85, 0.92], [2.83, 7.46, 0.86], [2.68, 3.21, 5.92], [4.25, 6.97, 6.13], [10.05, 11.2, 9.49], [4.34, 9.02, 7.79], [8.58, 6.88, 5.67], [8.27, 1.54, 10.28], [3.58, 4.55, 10.74], [6.9, 6.63, 9.42], [1.8, 9.98, 3.03], [6.05, 8.27, 4.28]], "Ti": [[8.26, 10.2, 6.67], [0.83, 3.25, 11.27], [6.96, 2.56, 2.04], [7.84, 7.84, 4.26], [10.4, 6.96, 1.17], [6.16, 0.75, 6.71], [5.18, 8.55, 5.98]]}}, "density": {"method": "The volume that VASP's r²SCAN+rVV10 gave after the learned potential's quench.", "known_error": "It was 4% from the measured density (root mean square) in 45 oxide glasses and dense films.", "g_per_cm3": 6.98}, "thermal_conductivity": {"method": "Calculated by the harmonic theory of Allen and Feldman, in r²SCAN+rVV10 without spin, by our plane-wave PAW DFT code. That relaxed the cell's atoms again at its volume, to 0.003 eV/Å, and found its force constants by perturbation theory, at 500 eV and Γ. They were interpolated to 4×4×4 wavevectors, with the long-ranged forces of the Born charges. A mode's diffusivity sums its couplings to the others by the heat flux, and we gave that sum's delta function a Gaussian's standard deviation of 1 meV, which is four spacings of the lower half of the modes. The modes have Bose–Einstein statistics, and the structure is frozen at every temperature. Anharmonicity, the long free paths of sound waves, any electrons' heat and a film's interfaces are left out.", "known_error": "It usually reads low, and it failed its check on films. For about 55 bulk oxide glasses at room temperature, it gave a median 0.8 of the measured value, and 0.65 to 1.1 for eight in ten. About a quarter of those were measured as diffusivities, which we multiplied by our own heat capacities. For 19 oxide and nitride films the median was 0.8 too, but that range was 0.5 to 1.6, and it predicted the changes between one laboratory's films no better than assuming none. In–Zn and In–Ga–Zn oxides read 0.45 to 0.75, and no oxide of Hf or Zr could be checked. Other temperatures are nearly unchecked, and the cold values can be much lower still, as Si₃N₄'s was at 100 K.", "at_300_k_w_per_m_k": 0.629, "along_x_y_and_z_at_300_k_w_per_m_k": [0.638, 0.662, 0.587], "by_temperature_w_per_m_k": {"100 K": 0.351, "150 K": 0.455, "200 K": 0.533, "250 K": 0.589, "300 K": 0.629, "400 K": 0.679, "500 K": 0.707, "600 K": 0.723}}, "dielectric_response": {"method": "Perturbation theory in r²SCAN+rVV10 by our DFT code, on a shifted 2×2×2 mesh, with the ions' part from the harmonic modes at Γ. One soft mode can dominate that part in a cell.", "known_error": "These weren't themselves checked against measurements. In 356 oxide cells both constants were a median 2% above those of a method in VASP, whose static constant erred by about 25% against measured oxides. That one was 1.6 to 1.8 times too high for five of nine films with much La or Zr, and only 0.4 to 0.6 of the four highest measured constants, those of Nb₂O₅, SrTa₂O₆, LaLuO₃ and a bismuth borate.", "electronic_dielectric_constant": 3.96, "static_dielectric_constant": 17.8, "mean_born_charges_e": {"Ba": 2.81, "Hf": 4.73, "O": -2.38, "Ti": 4.17}}, "run_times": ["r²SCAN+rVV10 relaxation, perturbation theory with a field and Allen–Feldman sums in our DFT code (100 atoms): 932 s on 16 vCPUs (AMD EPYC)."]}